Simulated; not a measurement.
{"series": "Wet etching of SiH₂(OH)–SiH₂CH₃, with 3 further water molecules", "what_changes": "the etchant", "about": "These values are gathered from the members' own records, and the series may have further members that aren't given here. A pair of members is compared in the methods that have both. The methods disagree on it if two put it in opposite orders, each by more than any stated margin, and it's otherwise too close to tell if one is within that margin. Signs are counted likewise. A percentage is null where the mean size is within the margin. Agreement between methods doesn't show that they're right.", "quantities": [{"quantity": "the free-energy barrier at 25 °C, in kJ/mol, as the largest rise from the separate reactants, their complex or an intermediate", "methods_and_checks": ["Each cluster is a free molecule, whose name gives the bond that breaks after a dash, or as atoms 1 and 2 of its SMILES, and one step's rate isn't a film's etch rate. The functionals' values are def2-TZVPD single points by PySCF 2.15.1, in SMD water unless another continuum is named, on B3LYP-D4's structures, which a learned potential proposed, and with B3LYP-D4's vibrations. Any CCSD(T) is Psi4 1.11's DLPNO, with MP2's correction to the basis limit and ωB97M-V's solvation. The separate reactants are the cluster alone, and the etchant with its waters, each at 1 mol/L but for water, which is pure. Every method's barrier is along the path whose top is the lowest found by ωB97M-V, though it may start from a minimum beside that path, and every method's highest free energy is on that same path, which needn't be the lowest by the other methods. These calculations missed their check against measurements. ωB97M-V's barriers are 13 kJ/mol (17%) off on average for molecules in water, and order 49 of 53 clearly different pairs rightly, but its differences are about as far off as the measured ones are large. Against films' etch rates it's 27 kJ/mol (30%) off for Si, Ge and their compounds, and 44 (54%) too low for metals' oxides. It orders only 24 of 35 clear pairs of films rightly, and wrongly makes nitride faster than silica in dilute HF, and Ge slower than Si in H₂O₂.", {"for": ["OH⁻"], "about": "Water's own path also runs in such a bath, so a barrier above water's doesn't mean that this etchant slows the step."}, {"for": ["H₂O₂, as an oxidant", "HO₂⁻, as an oxidant", "peracetic acid, as an oxidant"], "about": "In our oxidations by peroxides, ωB97M-V is on average 14 kJ/mol (about 12% of the barrier) above CCSD(T) at 100 highest saddles whose O–O is over 1.7 Å, by up to 49, but on average level with it at 292 shorter ones. So a barrier with a long O–O is probably too high, and its choice between two mechanisms with unlike O–O lengths is unreliable."}, {"for": ["H₂O₂, as an oxidant", "HO₂⁻, as an oxidant", "peracetic acid, as an oxidant"], "about": "The products' complex is the lowest oxidised form that was found, which may lie further steps beyond the last saddle."}], "members": [{"member": "water", "note": "Direct.", "ωB97M-V": 130.1, "PBE0-D3(BJ)": 130.0, "r²SCAN-D4": 126.8, "LC-ωPBE-D3(BJ)": 146.5, "CCSD(T)": 141.1, "ωB97M-V in C-PCM": 137.4}, {"member": "OH⁻", "note": "Associative.", "ωB97M-V": 54.9, "PBE0-D3(BJ)": 67.8, "r²SCAN-D4": 67.5, "LC-ωPBE-D3(BJ)": 76.9, "CCSD(T)": 63.0, "ωB97M-V in C-PCM": 48.7}, {"member": "HF", "note": "Associative.", "ωB97M-V": 103.1, "PBE0-D3(BJ)": 102.9, "r²SCAN-D4": 97.3, "LC-ωPBE-D3(BJ)": 116.4, "CCSD(T)": 114.9, "ωB97M-V in C-PCM": 112.0}, {"member": "F⁻", "note": "Associative.", "ωB97M-V": 81.0, "PBE0-D3(BJ)": 86.4, "r²SCAN-D4": 80.4, "LC-ωPBE-D3(BJ)": 105.2, "CCSD(T)": 89.7, "ωB97M-V in C-PCM": 73.3}, {"member": "HF₂⁻", "note": "Associative.", "ωB97M-V": 99.3, "PBE0-D3(BJ)": 99.0, "r²SCAN-D4": 90.5, "LC-ωPBE-D3(BJ)": 120.2, "CCSD(T)": 112.1, "ωB97M-V in C-PCM": 93.3}, {"member": "H₂O₂, as an oxidant", "note": "Oxidation in several steps.", "ωB97M-V": 114.0, "PBE0-D3(BJ)": 97.8, "r²SCAN-D4": 67.9, "LC-ωPBE-D3(BJ)": 133.1, "CCSD(T)": 114.8, "ωB97M-V in C-PCM": 113.6}, {"member": "HO₂⁻, as an oxidant", "note": "Oxidation in several steps.", "ωB97M-V": 41.4, "PBE0-D3(BJ)": 38.9, "r²SCAN-D4": 34.8, "LC-ωPBE-D3(BJ)": 67.3, "CCSD(T)": 38.3, "ωB97M-V in C-PCM": 33.3}, {"member": "peracetic acid, as an oxidant", "note": "Oxidation in several steps.", "ωB97M-V": 74.2, "PBE0-D3(BJ)": 69.8, "r²SCAN-D4": 61.1, "LC-ωPBE-D3(BJ)": 95.0, "ωB97M-V in C-PCM": 86.1}], "agreement": {"margin": 4.0, "all methods": {"on_each_member's_sign": {"agree": 8, "disagree": 0}, "on_each_pair's_order": {"agree": 21, "disagree": 5, "too_close_to_tell": 2}}, "PBE0-D3(BJ) against ωB97M-V": {"on_each_member's_sign": {"agree": 8, "disagree": 0}, "on_each_pair's_order": {"agree": 24, "disagree": 1, "too_close_to_tell": 3}, "mean_difference": -0.675, "mean_absolute_difference_as_percent_of_the_mean_size": 6.0, "mean_absolute_difference_in_changes_between_members_as_percent_of_their_mean_size": 25.5}, "r²SCAN-D4 against ωB97M-V": {"on_each_member's_sign": {"agree": 8, "disagree": 0}, "on_each_pair's_order": {"agree": 22, "disagree": 4, "too_close_to_tell": 2}, "mean_difference": -8.96, "mean_absolute_difference_as_percent_of_the_mean_size": 13.9, "mean_absolute_difference_in_changes_between_members_as_percent_of_their_mean_size": 48.0}, "LC-ωPBE-D3(BJ) against ωB97M-V": {"on_each_member's_sign": {"agree": 8, "disagree": 0}, "on_each_pair's_order": {"agree": 27, "disagree": 0, "too_close_to_tell": 1}, "mean_difference": 20.3, "mean_absolute_difference_as_percent_of_the_mean_size": 23.3, "mean_absolute_difference_in_changes_between_members_as_percent_of_their_mean_size": 13.3}, "ωB97M-V in C-PCM against ωB97M-V": {"on_each_member's_sign": {"agree": 8, "disagree": 0}, "on_each_pair's_order": {"agree": 25, "disagree": 1, "too_close_to_tell": 2}, "mean_difference": -0.0375, "mean_absolute_difference_as_percent_of_the_mean_size": 8.1, "mean_absolute_difference_in_changes_between_members_as_percent_of_their_mean_size": 26.3}, "CCSD(T) against ωB97M-V": {"on_each_member's_sign": {"agree": 7, "disagree": 0}, "on_each_pair's_order": {"agree": 18, "disagree": 0, "too_close_to_tell": 3}, "mean_difference": 7.16, "mean_absolute_difference_as_percent_of_the_mean_size": 9.0, "mean_absolute_difference_in_changes_between_members_as_percent_of_their_mean_size": 17.9}}}, {"quantity": "the path's highest free energy above the separate reactants at 25 °C, in kJ/mol", "methods_and_checks": ["Each cluster is a free molecule, whose name gives the bond that breaks after a dash, or as atoms 1 and 2 of its SMILES, and one step's rate isn't a film's etch rate. The functionals' values are def2-TZVPD single points by PySCF 2.15.1, in SMD water unless another continuum is named, on B3LYP-D4's structures, which a learned potential proposed, and with B3LYP-D4's vibrations. Any CCSD(T) is Psi4 1.11's DLPNO, with MP2's correction to the basis limit and ωB97M-V's solvation. The separate reactants are the cluster alone, and the etchant with its waters, each at 1 mol/L but for water, which is pure. Every method's barrier is along the path whose top is the lowest found by ωB97M-V, though it may start from a minimum beside that path, and every method's highest free energy is on that same path, which needn't be the lowest by the other methods. These calculations missed their check against measurements. ωB97M-V's barriers are 13 kJ/mol (17%) off on average for molecules in water, and order 49 of 53 clearly different pairs rightly, but its differences are about as far off as the measured ones are large. Against films' etch rates it's 27 kJ/mol (30%) off for Si, Ge and their compounds, and 44 (54%) too low for metals' oxides. It orders only 24 of 35 clear pairs of films rightly, and wrongly makes nitride faster than silica in dilute HF, and Ge slower than Si in H₂O₂.", {"for": ["OH⁻"], "about": "Water's own path also runs in such a bath, so a barrier above water's doesn't mean that this etchant slows the step."}, {"for": ["H₂O₂, as an oxidant", "HO₂⁻, as an oxidant", "peracetic acid, as an oxidant"], "about": "In our oxidations by peroxides, ωB97M-V is on average 14 kJ/mol (about 12% of the barrier) above CCSD(T) at 100 highest saddles whose O–O is over 1.7 Å, by up to 49, but on average level with it at 292 shorter ones. So a barrier with a long O–O is probably too high, and its choice between two mechanisms with unlike O–O lengths is unreliable."}, {"for": ["H₂O₂, as an oxidant", "HO₂⁻, as an oxidant", "peracetic acid, as an oxidant"], "about": "The products' complex is the lowest oxidised form that was found, which may lie further steps beyond the last saddle."}], "members": [{"member": "water", "ωB97M-V": 130.1, "PBE0-D3(BJ)": 130.0, "r²SCAN-D4": 126.8, "LC-ωPBE-D3(BJ)": 146.5, "CCSD(T)": 141.1, "ωB97M-V in C-PCM": 137.4}, {"member": "OH⁻", "ωB97M-V": 45.3, "PBE0-D3(BJ)": 55.8, "r²SCAN-D4": 52.8, "LC-ωPBE-D3(BJ)": 70.5, "CCSD(T)": 51.2, "ωB97M-V in C-PCM": 37.2}, {"member": "HF", "ωB97M-V": 103.1, "PBE0-D3(BJ)": 102.9, "r²SCAN-D4": 97.3, "LC-ωPBE-D3(BJ)": 116.4, "CCSD(T)": 114.9, "ωB97M-V in C-PCM": 112.0}, {"member": "F⁻", "ωB97M-V": 81.0, "PBE0-D3(BJ)": 86.4, "r²SCAN-D4": 80.4, "LC-ωPBE-D3(BJ)": 105.2, "CCSD(T)": 89.7, "ωB97M-V in C-PCM": 73.3}, {"member": "HF₂⁻", "ωB97M-V": 99.3, "PBE0-D3(BJ)": 99.0, "r²SCAN-D4": 90.5, "LC-ωPBE-D3(BJ)": 120.2, "CCSD(T)": 112.1, "ωB97M-V in C-PCM": 93.3}, {"member": "H₂O₂, as an oxidant", "ωB97M-V": 114.0, "PBE0-D3(BJ)": 97.8, "r²SCAN-D4": 67.9, "LC-ωPBE-D3(BJ)": 133.1, "CCSD(T)": 114.8, "ωB97M-V in C-PCM": 113.6}, {"member": "HO₂⁻, as an oxidant", "ωB97M-V": 41.4, "PBE0-D3(BJ)": 38.9, "r²SCAN-D4": 33.1, "LC-ωPBE-D3(BJ)": 67.3, "CCSD(T)": 38.3, "ωB97M-V in C-PCM": 33.3}, {"member": "peracetic acid, as an oxidant", "ωB97M-V": 74.2, "PBE0-D3(BJ)": 69.8, "r²SCAN-D4": 61.1, "LC-ωPBE-D3(BJ)": 95.0, "ωB97M-V in C-PCM": 86.1}], "agreement": {"margin": 4.0, "all methods": {"on_each_member's_sign": {"agree": 8, "disagree": 0}, "on_each_pair's_order": {"agree": 22, "disagree": 4, "too_close_to_tell": 2}}, "PBE0-D3(BJ) against ωB97M-V": {"on_each_member's_sign": {"agree": 8, "disagree": 0}, "on_each_pair's_order": {"agree": 24, "disagree": 1, "too_close_to_tell": 3}, "mean_difference": -0.975, "mean_absolute_difference_as_percent_of_the_mean_size": 5.8, "mean_absolute_difference_in_changes_between_members_as_percent_of_their_mean_size": 22.7}, "r²SCAN-D4 against ωB97M-V": {"on_each_member's_sign": {"agree": 8, "disagree": 0}, "on_each_pair's_order": {"agree": 23, "disagree": 3, "too_close_to_tell": 2}, "mean_difference": -9.81, "mean_absolute_difference_as_percent_of_the_mean_size": 13.6, "mean_absolute_difference_in_changes_between_members_as_percent_of_their_mean_size": 42.7}, "LC-ωPBE-D3(BJ) against ωB97M-V": {"on_each_member's_sign": {"agree": 8, "disagree": 0}, "on_each_pair's_order": {"agree": 26, "disagree": 0, "too_close_to_tell": 2}, "mean_difference": 20.7, "mean_absolute_difference_as_percent_of_the_mean_size": 24.1, "mean_absolute_difference_in_changes_between_members_as_percent_of_their_mean_size": 13.8}, "ωB97M-V in C-PCM against ωB97M-V": {"on_each_member's_sign": {"agree": 8, "disagree": 0}, "on_each_pair's_order": {"agree": 24, "disagree": 1, "too_close_to_tell": 3}, "mean_difference": -0.275, "mean_absolute_difference_as_percent_of_the_mean_size": 8.5, "mean_absolute_difference_in_changes_between_members_as_percent_of_their_mean_size": 25.8}, "CCSD(T) against ωB97M-V": {"on_each_member's_sign": {"agree": 7, "disagree": 0}, "on_each_pair's_order": {"agree": 17, "disagree": 0, "too_close_to_tell": 4}, "mean_difference": 6.84, "mean_absolute_difference_as_percent_of_the_mean_size": 8.8, "mean_absolute_difference_in_changes_between_members_as_percent_of_their_mean_size": 17.6}}}, {"quantity": "the free energy of the whole reaction with the neutral reagent, between separate molecules with no explicit water at 25 °C, in kJ/mol", "methods_and_checks": ["Each cluster is a free molecule, whose name gives the bond that breaks after a dash, or as atoms 1 and 2 of its SMILES, and one step's rate isn't a film's etch rate. The functionals' values are def2-TZVPD single points by PySCF 2.15.1, in SMD water unless another continuum is named, on B3LYP-D4's structures, which a learned potential proposed, and with B3LYP-D4's vibrations. Any CCSD(T) is Psi4 1.11's DLPNO, with MP2's correction to the basis limit and ωB97M-V's solvation. The separate reactants are the cluster alone, and the etchant with its waters, each at 1 mol/L but for water, which is pure.", "Against eight measured equilibria, ωB97M-V's net reactions are 28 kJ/mol (109%) too favourable for the four in which HF replaces a borate's OH, and 6 (47%) off on average for the rest.", {"for": ["HF"], "about": "Against the NBS tables (Wagman et al., J. Phys. Chem. Ref. Data 11, Suppl. 2, 1982), ωB97M-V in SMD hydrates a lone HF 14 kJ/mol (43%) too weakly, and a water 4 kJ/mol (16%) too strongly, which by itself makes the side with HF too high."}], "members": [{"member": "water", "ωB97M-V": -122.5, "PBE0-D3(BJ)": -101.0, "r²SCAN-D4": -115.4, "LC-ωPBE-D3(BJ)": -107.6, "CCSD(T)": -117.5, "ωB97M-V in C-PCM": -127.0}, {"member": "HF", "ωB97M-V": -156.4, "PBE0-D3(BJ)": -133.1, "r²SCAN-D4": -150.8, "LC-ωPBE-D3(BJ)": -140.4, "CCSD(T)": -151.6, "ωB97M-V in C-PCM": -158.3}, {"member": "H₂O₂, as an oxidant", "ωB97M-V": -550.2, "PBE0-D3(BJ)": -522.7, "r²SCAN-D4": -538.4, "LC-ωPBE-D3(BJ)": -537.9, "CCSD(T)": -559.2, "ωB97M-V in C-PCM": -551.5}, {"member": "peracetic acid, as an oxidant", "ωB97M-V": -553.6, "PBE0-D3(BJ)": -523.7, "r²SCAN-D4": -532.3, "LC-ωPBE-D3(BJ)": -542.3, "CCSD(T)": -559.8, "ωB97M-V in C-PCM": -552.9}], "agreement": {"margin": 4.0, "all methods": {"on_each_member's_sign": {"agree": 4, "disagree": 0}, "on_each_pair's_order": {"agree": 5, "disagree": 1}}, "PBE0-D3(BJ) against ωB97M-V": {"on_each_member's_sign": {"agree": 4, "disagree": 0}, "on_each_pair's_order": {"agree": 5, "disagree": 0, "too_close_to_tell": 1}, "mean_difference": 25.5, "mean_absolute_difference_as_percent_of_the_mean_size": 7.4, "mean_absolute_difference_in_changes_between_members_as_percent_of_their_mean_size": 1.7}, "r²SCAN-D4 against ωB97M-V": {"on_each_member's_sign": {"agree": 4, "disagree": 0}, "on_each_pair's_order": {"agree": 5, "disagree": 0, "too_close_to_tell": 1}, "mean_difference": 11.5, "mean_absolute_difference_as_percent_of_the_mean_size": 3.3, "mean_absolute_difference_in_changes_between_members_as_percent_of_their_mean_size": 3.1}, "LC-ωPBE-D3(BJ) against ωB97M-V": {"on_each_member's_sign": {"agree": 4, "disagree": 0}, "on_each_pair's_order": {"agree": 5, "disagree": 0, "too_close_to_tell": 1}, "mean_difference": 13.6, "mean_absolute_difference_as_percent_of_the_mean_size": 3.9, "mean_absolute_difference_in_changes_between_members_as_percent_of_their_mean_size": 1.0}, "CCSD(T) against ωB97M-V": {"on_each_member's_sign": {"agree": 4, "disagree": 0}, "on_each_pair's_order": {"agree": 5, "disagree": 0, "too_close_to_tell": 1}, "mean_difference": -1.35, "mean_absolute_difference_as_percent_of_the_mean_size": 1.8, "mean_absolute_difference_in_changes_between_members_as_percent_of_their_mean_size": 3.1}, "ωB97M-V in C-PCM against ωB97M-V": {"on_each_member's_sign": {"agree": 4, "disagree": 0}, "on_each_pair's_order": {"agree": 5, "disagree": 0, "too_close_to_tell": 1}, "mean_difference": -1.75, "mean_absolute_difference_as_percent_of_the_mean_size": 0.6, "mean_absolute_difference_in_changes_between_members_as_percent_of_their_mean_size": 1.0}}}]}